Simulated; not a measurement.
{"defect": "a vacancy of O", "place": "4.7 Å into the amorphous Al₂O₃ from interface 2, the lower cation-terminated (001) face of GaAs under Al₂O₃", "stack": "Al₂O₃ on Ga-terminated GaAs(001)", "series": ["the O vacancy in a stack of Al₂O₃ on Ga-terminated GaAs(001), by its depth at interface 2, the lower cation-terminated (001) face of GaAs under Al₂O₃"], "model": "The clean cell has 257 atoms and is 11.3 × 11.3 Å in the plane. It repeats 18 Å of GaAs and 13 Å of amorphous Al₂O₃, with no vacuum. The cell is a periodic stack of 18 Å of GaAs(001), at its own r²SCAN lattice in the plane, and 13 Å of amorphous Al₂O₃, of about 3.2 g/cm³. The channel's two faces have 31 Ga–O and 2 Ga–H bonds. The film has just enough oxygen to close every shell. The learned potentials NEP89 and PET-MAD melted the film and cooled it over about 140 ps, with restraints that kept the faces' chosen bonds, the layers and a small dipole, and kept it from crystallising. It was chosen from several such quenches for a clean gap and a weak field in the channel, in r²SCAN. r²SCAN made and undid 24 defects in it, to let it settle, and relaxed its atoms and its period. A real interface has many local structures, and this is only one model.", "method": "Plane-wave PAW DFT in our DFT code, with waves that fade out about a cutoff of 510 eV and end at 561, the one k-point (¼, ¼, ¼) and 0.01 eV of Gaussian smearing. The meta-GGA r²SCAN and the screened hybrid HSE06 each relaxed all the atoms, at a fixed lattice. The learned potential PET-MAD, which knows no charge, relaxed 54 starts near this site and proposed 14 forms. Rough neutral single points, and then the relaxed states' orbitals, suggested which charges could be stable with the Fermi level between about -1.6 and 2.7 eV on HSE06's scale below. No charge past ±4 was tried, nor past ±2 in a cell that differs from the clean one only by an O atom or an added H. r²SCAN relaxed the likeliest forms, and some that were built by rule, with the charge +2, +1 or 0. In each charge that it held, it also relaxed any new form among the lowest two that another learned potential found from those forms and 32 or more distortions. That search had two rounds, whose starts and forms are counted together, repeats included. The second had more and other distortions, and handed up to twice as many forms to r²SCAN. HSE06 relaxed the lowest of them and further starts, with the charge +2, +1 or 0. Each charge's lowest state was then solved again, in every functional, with a free spin and a search for lower electronic states. A charge counts only if it stays at the defect. Its periodic images are removed by this study's own solution of Komsa and Pasquarello's model, with a Gaussian charge and a fitted dipole between layers of calculated permittivity, lined up at the far atoms. As a check, HSE06 relaxed each state again in a cell of twice the area, without that search. A layer's band edges are calculated apart, in the same functional on a k-mesh, and lined up by the potential at its inner atoms. They are the bulk material's, and lack a thin layer's confinement, though a monolayer's are those of the lone sheet. A crystal's have r²SCAN's shift from spin–orbit coupling, which nothing else has, and a glass's lie in the tails of its bands. No energy has vibrations or temperature.", "known_errors": "Against 10 measured levels of dangling bonds at Si and SiC under SiO₂, HSE06 was 0.58 eV off on average (28% of the gap). That failed our check, as it did no better between like cases than predicting no change. On Si its +1/0 levels were on average 0.31 eV too low (28%), and its 0/−1 levels 0.13 eV too high (12%). On SiC those of a C adatom over a second-layer C, which may not be the measured centre, were 2.01 eV too high (62%). Against 46 measured levels of main-group defects in bulk crystals, placed in the middle of such stacks' channels, HSE06 gave a value for 43, and was 0.13 eV off on average (7% of the gap). That missed our marks, but beat predicting no change between like cases. Against 24 measured levels of transition metals placed likewise, HSE06 was 0.18 eV off on average (13% of the gap). That passed our check. Against 9 measured levels in insulators, which are less surely assigned, HSE06 gave a value for 7, and was 0.54 eV off on average (8% of the insulator's calculated gap), mostly too low. That missed our marks, but beat predicting no change between like cases. Against 36 measured valence offsets at insulators, HSE06 was 0.73 eV off on average (36% of their size), mostly too low. That missed our marks, but beat predicting no change between like cases. HSE06's isotropic hyperfine couplings were a median of 22% from 9 measured ones. That missed our marks, but beat predicting no change between like cases. This stack's HSE06 barrier for holes from GaAs into amorphous Al₂O₃, as a mean over its interfaces, is 0.04 eV (1%) under the median of 3 laboratories' measurements, which span 0.7 eV. This stack's HSE06 barrier for electrons from the valence edge of GaAs into amorphous Al₂O₃, as a mean over its interfaces, is 0.83 eV (24%) under the median of 2 laboratories' measurements. A 4×4 k-mesh moved r²SCAN's formation energies of seven defects by up to 0.03 eV (about 1%) in a stack on Si that is 12 Å wide, and a Si vacancy's by 0.18 eV (about 5%) in one of 11 Å. The search for forms had one round unless the method says two, and it can miss a lower one, above all in a glass. After one round, a harder search put some charge over 0.1 eV lower in r²SCAN in 18 of 70 random defects, by 0.55 eV on average (19% of those formation energies) and up to 1.3. After two, a third round did so in 8 of 50 others, by 0.47 eV on average (23% of those formation energies) and up to 1.0. A state with fewer than two unpaired electrons had our DFT code's light search for lower electronic states, and its standard one lowered none of 180 such states. In 139 defects, VASP's r²SCAN levels on the same structures differed by 0.02 eV on average (0.8% of the first layer's HSE06 gap).", "notes": ["In HSE06 these atoms have left their sites in the clean stack, by up to 1.5 Å: in charge +2, Al136. The energies and levels of such a charge include that rearrangement.", "In HSE06's charge +2 the stack has rebonded well beyond the defect, and an atom over 5 Å away has moved by over 1 Å. Its energy and levels include that rearrangement.", "In a cell of twice the area, charge +2 relaxed to other bonds, which is part of its change there.", "No vacancy was annealed. An ionic glass can close up around an ionised one, so charge +2 may reach lower forms, which would raise its levels. In two bulk cells of amorphous IGZO, anneals gained 0.5 to 0.9 eV, though much of that may have been the glass's own ageing.", "The defect may have further levels in its own layer's wider gap, since a charge whose orbital lies in the bands of GaAs can't be kept on it here.", "At a level outside the gap of GaAs, one of the two charges would in time give its carrier to those bands. It stays at the defect here, since this thin cell's gap is wider or its own atoms hold it."], "conventions": "Edges, levels and orbitals count from each functional's own valence edge of GaAs, where that layer comes nearest to the defect. A formation energy has the Fermi level there, and exchanges atoms with O₂ molecules. Atoms keep their numbers in the clean stack. The near atoms' places count from the defect's centre, with z across the layers. Each is at its periodic image nearest that, so a bond may cross the cell's edge. An IAO charge is an atom's charge in our DFT code's intrinsic atomic orbitals. A distortion includes any shift of whole layers against each other, which so small a cell can exaggerate.", "the_site_in_the_clean_stack_in_HSE06": {"atoms": [{"atom": "O202", "bonds_angstrom": ["Al 1.778", "Al 1.912", "Al 2.021", "Al 2.028"], "bond_angles_degrees": [90.7, 92.6, 94.0, 107.1, 113.6, 146.0], "iao_charge": -0.86}], "distances_between_its_neighbours_angstrom": [2.76, 2.88, 2.88, 3.17, 3.18, 3.53]}, "band_edges_eV": {"HSE06": {"GaAs": {"valence": 0.0}, "amorphous Al₂O₃": {"valence": -2.74, "conduction": 2.7}}, "HISS": {"GaAs": {"valence": 0.0, "conduction": 1.62}, "amorphous Al₂O₃": {"valence": -3.23, "conduction": 3.28}}, "TASK": {"GaAs": {"valence": 0.0, "conduction": 1.56}, "amorphous Al₂O₃": {"valence": -2.3, "conduction": 3.82}}, "r²SCAN": {"GaAs": {"valence": 0.0, "conduction": 0.85}, "amorphous Al₂O₃": {"valence": -2.12, "conduction": 2.25}}, "G₀W₀ from HSE06, in the bulk crystal, on HSE06's scale, with no like correction to the defect's levels": {"known_error": "G₀W₀'s edges aren't shown to be better than the hybrids'. It has no vertex terms or vibrations, its gap of Si is 1.41 eV, or 26% over the 1.12 measured at room temperature, and a start from r²SCAN made seven crystals' gaps 6 to 15% narrower.", "GaAs": {"valence": -0.58, "conduction": 0.91}}}, "lowest held charges as the Fermi level rises through the gap of GaAs": {"HSE06": ["+2", "0"], "HISS": ["+2", "0"], "TASK": ["+2", "0"], "r²SCAN": ["+2"]}, "charge_transition_levels": [{"charges": "+2/+1", "eV": {"HSE06": 1.56, "HISS": 1.93, "TASK": 1.67}, "against GaAs": {"over the conduction edge": ["HSE06", "HISS", "TASK", "r²SCAN"]}, "in_HSE06": {"both_charges_can_be_the_lowest": false, "mass_weighted_distortion_angstrom_root_u": 16.2, "note": "The two charges differ in their bonds, so the distortion and any relaxation energy include that rebonding, which may have a barrier.", "from the edges of GaAs, eV": {"over_valence": 1.56, "under_conduction": -0.31}, "from the edges of amorphous Al₂O₃, eV": {"over_valence": 4.3, "under_conduction": 1.14}, "at the fixed atoms of charge +1": {"relaxation_energy_eV": 1.6}, "eV in a cell of twice the area": 1.47}}, {"charges": "+2/0", "eV": {"HISS": 1.59, "TASK": 1.16, "r²SCAN": 1.0}, "against GaAs": {"over the conduction edge": ["HSE06", "r²SCAN"], "in the gap": ["HISS", "TASK"]}, "in_HSE06": {"both_charges_can_be_the_lowest": true, "mass_weighted_distortion_angstrom_root_u": 19.0, "note": "The two charges differ in their bonds, so the distortion and any relaxation energy include that rebonding, which may have a barrier.", "from the edges of GaAs, eV": {"under_conduction": 0.0}, "from the edges of amorphous Al₂O₃, eV": {"over_valence": 3.98, "under_conduction": 1.45}, "eV in a cell of twice the area": 1.22}}, {"charges": "+1/0", "eV": {"HSE06": 0.93, "TASK": 0.65, "r²SCAN": 0.75}, "against GaAs": {"in the gap": ["HSE06", "HISS", "TASK", "r²SCAN"]}, "in_HSE06": {"both_charges_can_be_the_lowest": false, "mass_weighted_distortion_angstrom_root_u": 10.1, "note": "The two charges differ in their bonds, so the distortion and any relaxation energy include that rebonding, which may have a barrier.", "from the edges of GaAs, eV": {"over_valence": 0.93, "under_conduction": 0.32}, "from the edges of amorphous Al₂O₃, eV": {"over_valence": 3.67, "under_conduction": 1.77}, "eV in a cell of twice the area": 0.96}}], "U = E(q+1) + E(q−1) − 2E(q), in eV, by q": {"+1": {"HSE06": -0.63, "HISS": -0.68, "TASK": -1.01}}, "charge_states": [{"charge": "+2", "formation_energy_eV": {"HSE06": 4.13, "HISS": 3.96, "r²SCAN": 4.93}, "in_HSE06": {"net_spin_moment_mu_B": 0, "atoms": [{"atom": "Al165", "bonds_angstrom": {"O174": 1.743, "O138": 1.751, "O158": 1.791, "O239": 1.799}, "bond_angles_degrees": [92.1, 97.4, 108.5, 109.9, 117.6, 126.7], "iao_charge": 1.34, "iao_charge_in_the_clean_stack": 1.34}, {"atom": "Al205", "bonds_angstrom": {"O129": 1.733, "O225": 1.746, "O187": 1.779, "O130": 1.84}, "bond_angles_degrees": [96.3, 97.0, 98.7, 102.3, 113.8, 148.2], "iao_charge": 1.38, "iao_charge_in_the_clean_stack": 1.3}, {"atom": "Al257", "bonds_angstrom": {"O199": 1.731, "O130": 1.782, "O151": 1.829, "O214": 1.843}, "bond_angles_degrees": [88.5, 90.8, 102.1, 103.9, 110.7, 152.4], "iao_charge": 1.33, "iao_charge_in_the_clean_stack": 1.31}, {"atom": "Al136", "bonds_angstrom": {"O199": 1.715, "O123": 1.739, "O186": 1.816, "O119": 1.817}, "bond_angles_degrees": [88.2, 110.8, 110.9, 113.3, 113.4, 117.9], "iao_charge": 1.37, "iao_charge_in_the_clean_stack": 1.29}, {"atom": "Ga3", "bonds_angstrom": {"O122": 1.903, "O123": 1.923, "As11": 2.434, "As14": 2.452}, "bond_angles_degrees": [80.4, 104.3, 108.1, 117.7, 119.5, 121.6], "iao_charge": 0.64, "iao_charge_in_the_clean_stack": 0.72}, {"atom": "O119", "bonds_angstrom": {"Al136": 1.817, "Al244": 1.857, "Ga8": 1.899}, "bond_angles_degrees": [96.8, 98.6, 163.5], "iao_charge": -0.86, "iao_charge_in_the_clean_stack": -0.79}, {"atom": "Ga100", "bonds_angstrom": {"O112": 1.902, "O107": 1.96, "As92": 2.474, "As91": 2.551}, "bond_angles_degrees": [88.5, 89.2, 98.2, 118.4, 124.5, 137.3], "iao_charge": 0.75, "iao_charge_in_the_clean_stack": 0.82}, {"atom": "O222", "bonds_angstrom": {"Al201": 1.742, "Al215": 1.744}, "bond_angles_degrees": [136.5], "iao_charge": -0.92, "iao_charge_in_the_clean_stack": -0.87}], "distances_across_the_defect_angstrom": {"Al257–Al136": 3.23, "Al205–Al257": 3.28, "Al165–Al257": 3.82, "Al205–Al136": 3.84, "Al165–Al136": 4.55, "Al165–Al205": 4.61}, "new_bonds_angstrom": {"Ga3–O122": 1.9, "O119–Al136": 1.82, "O158–Al165": 1.79, "O171–Al185": 2.04}, "broken_bonds_angstrom": {"Ga3–O119": 3.61, "Ga100–O222": 2.64, "Al136–O174": 3.43, "Al136–O250": 3.44, "O158–Al191": 2.47, "O160–Al217": 2.59, "O186–Al205": 2.64}, "largest_move_of_a_host_atom_angstrom": {"within 5 Å": 1.54, "beyond": 1.24}, "included_correction_for_periodic_images_eV": 0.13, "near_atoms_angstrom": {"Al205": [-2.09, -0.57, 0.36], "Al257": [-0.41, 2.21, -0.02], "O130": [-1.89, 0.21], "O199": [0.54, 1.87, 1.38], "O138": [1.14, 0.71, -2.04], "Al165": [2.26, -0.28, -1.14], "O187": [-1.36, -2.15, 0.73], "O186": [-0.8, -0.38, 2.65], "O174": [2.75, -0.06, 0.52], "Al136": [0.42, 0.96, 2.83], "O250": [1.32, -2.18, 1.73], "O239": [1.88, -2.02, -1.39], "O129": [-2.69, -1.01, -1.21], "Al230": [-0.31, -2.24, 2.16], "O236": [-0.39, -1.22, -2.96], "O214": [-0.6, 2.81, -1.76], "O153": [1.59, 3.16, -0.74], "O225": [-3.32, -0.55, 1.6], "O123": [1.96, 0.41, 3.44], "O151": [-0.64, 3.91, 0.61], "Al244": [0.09, 3.66, 2.25], "O158": [3.96, -0.34, -1.7], "O119": [-0.11, 2.48, 3.67], "Ga3": [2.31, 0.36, 5.33], "O122": [3.79, -0.66, 4.7], "Ga8": [-0.9, 3.7, 4.88], "As14": [0.44, -0.78, 6.42], "As11": [3.32, 2.25, 6.48], "Al215": [3.0, -5.09, -6.73], "O107": [2.9, 2.53, -8.43], "O222": [4.11, 4.92, -6.97], "Al201": [-5.54, 4.61, -6.63], "O112": [-5.17, 3.25, -7.73], "Ga100": [4.68, 3.22, -8.91], "As92": [-5.3, 1.95, -10.54], "As91": [3.54, 4.82, -10.54]}}, "change of HSE06's formation energy in a cell of twice the area, eV": 0.07, "higher_forms_without_the_electronic_search": {"r²SCAN": [{"eV_higher": 0.22, "net_spin_moment_mu_B": 0, "new_bonds_angstrom": {"O158–Al165": 1.76, "O171–Al185": 1.96}, "broken_bonds_angstrom": {"Ga100–O222": 2.74, "O158–Al191": 2.5, "O160–Al217": 2.7}}]}}, {"charge": "+1", "formation_energy_eV": {"HSE06": 5.7, "HISS": 5.89, "r²SCAN": 6.18}, "in_HSE06": {"net_spin_moment_mu_B": 1, "atoms": [{"atom": "Al165", "bonds_angstrom": {"O138": 1.722, "O174": 1.764, "O239": 1.795, "O158": 1.797}, "bond_angles_degrees": [91.6, 95.2, 109.7, 115.2, 115.5, 123.7], "iao_charge": 1.3, "iao_charge_in_the_clean_stack": 1.34}, {"atom": "Al205", "bonds_angstrom": {"O129": 1.788, "O225": 1.828, "O187": 1.835, "O130": 1.932, "O186": 2.18}, "iao_charge": 1.15, "iao_charge_in_the_clean_stack": 1.3}, {"atom": "Al257", "bonds_angstrom": {"O130": 1.751, "O199": 1.779, "O151": 1.855, "O214": 1.916}, "bond_angles_degrees": [85.3, 89.5, 101.2, 105.6, 107.0, 153.0], "iao_charge": 1.24, "iao_charge_in_the_clean_stack": 1.31}, {"atom": "Al136", "bonds_angstrom": {"O199": 1.804, "O123": 1.809, "O174": 1.923, "O250": 2.013, "O186": 2.016}, "iao_charge": 1.21, "iao_charge_in_the_clean_stack": 1.29}, {"atom": "Ga100", "bonds_angstrom": {"O112": 1.903, "O107": 1.962, "As92": 2.492, "As91": 2.56}, "bond_angles_degrees": [88.7, 88.8, 96.6, 117.4, 125.3, 138.0], "iao_charge": 0.76, "iao_charge_in_the_clean_stack": 0.82}, {"atom": "O222", "bonds_angstrom": {"Al201": 1.746, "Al215": 1.747}, "bond_angles_degrees": [137.5], "iao_charge": -0.92, "iao_charge_in_the_clean_stack": -0.87}, {"atom": "O158", "bonds_angstrom": {"Al165": 1.797, "Al149": 1.855, "Al185": 1.993}, "bond_angles_degrees": [88.5, 133.1, 134.9], "iao_charge": -0.88, "iao_charge_in_the_clean_stack": -0.89}, {"atom": "Al191", "bonds_angstrom": {"O160": 1.79, "O239": 1.797, "O156": 1.801, "O209": 1.809}, "bond_angles_degrees": [95.7, 96.4, 98.7, 108.7, 115.3, 142.2], "iao_charge": 1.35, "iao_charge_in_the_clean_stack": 1.33}], "distances_across_the_defect_angstrom": {"Al257–Al136": 3.01, "Al205–Al257": 3.04, "Al165–Al136": 3.15, "Al205–Al136": 3.25, "Al165–Al257": 3.69, "Al165–Al205": 4.26}, "new_bonds_angstrom": {"O158–Al165": 1.8, "O171–Al185": 1.98}, "broken_bonds_angstrom": {"Ga100–O222": 2.6, "O158–Al191": 2.43, "O160–Al217": 2.64}, "largest_move_of_a_host_atom_angstrom": {"within 5 Å": 0.65, "beyond": 0.84}, "hirshfeld_spins": {"Al205": 0.22, "Al136": 0.14, "Al257": 0.14, "Al165": 0.07}, "hyperfine_couplings_MHz": [{"atom": "Al205", "isotope": "Al-27", "isotropic": 204.5, "principal_values": [190.7, 190.7, 232.1]}, {"atom": "Al136", "isotope": "Al-27", "isotropic": 85.3, "principal_values": [78.1, 78.3, 99.7]}, {"atom": "O130", "isotope": "O-17", "isotropic": -70.3, "principal_values": [-83.0, -64.1, -63.9]}, {"atom": "Al257", "isotope": "Al-27", "isotropic": 63.3, "principal_values": [56.0, 56.9, 77.0]}], "localised_orbitals": [{"eV": 0.43, "spin": "up", "filling": 1.0, "share_on_the_near_atoms": 0.91, "largest_shares": {"Al205": 0.22, "Al136": 0.13, "Al257": 0.12, "O130": 0.06}}], "included_correction_for_periodic_images_eV": 0.05, "near_atoms_angstrom": {"Al205": [-1.86, -0.59, 0.38], "Al136": [1.03, 0.02, 1.75], "Al257": [-0.43, 2.08, 0.1], "O199": [0.52, 1.75, 1.57], "Al165": [2.09, -0.3, -1.2], "O130": [-1.99, 1.34, 0.37], "O186": [-0.81, -0.59, 2.3], "O174": [2.47, 0.09, 0.48], "O138": [1.12, 0.7, -2.21], "O250": [1.26, -1.97, 1.67], "O187": [-1.51, -2.36, 0.69], "O129": [-2.6, -0.96, -1.2], "O239": [1.81, -2.06, -1.36], "Al230": [-0.4, -2.48, 2.06], "O214": [-0.63, 2.74, -1.68], "O236": [-0.4, -1.28, -3.03], "O153": [1.59, 3.07, -0.74], "O225": [-3.34, -0.57, 1.44], "O123": [2.01, 0.21, 3.26], "O151": [-0.53, 3.81, 0.74], "O158": [3.83, -0.37, -1.63], "Al185": [4.25, 0.45, 0.14], "Al191": [3.42, -2.77, -1.7], "O156": [3.96, -2.87, 0.01], "O160": [3.96, -2.23, -3.32], "Al149": [4.79, -0.53, -3.21], "O209": [3.43, -4.54, -2.09], "Al215": [3.01, -5.11, -6.71], "O107": [2.89, 2.52, -8.43], "O222": [4.15, 4.92, -6.96], "Al201": [-5.51, 4.59, -6.59], "O112": [-5.16, 3.24, -7.71], "Ga100": [4.67, 3.24, -8.87], "As92": [-5.31, 1.99, -10.54], "As91": [3.54, 4.83, -10.54]}}, "change of HSE06's formation energy in a cell of twice the area, eV": -0.02}, {"charge": "0", "formation_energy_eV": {"HSE06": 6.63, "HISS": 7.14, "r²SCAN": 6.93}, "in_HSE06": {"net_spin_moment_mu_B": 0, "atoms": [{"atom": "Al165", "bonds_angstrom": {"O138": 1.756, "O174": 1.83, "O239": 1.853}, "bond_angles_degrees": [101.3, 107.3, 115.8], "iao_charge": 0.88, "iao_charge_in_the_clean_stack": 1.34}, {"atom": "Al205", "bonds_angstrom": {"O129": 1.781, "O187": 1.847, "O225": 1.912, "O130": 1.941, "O186": 2.173}, "iao_charge": 1.14, "iao_charge_in_the_clean_stack": 1.3}, {"atom": "Al257", "bonds_angstrom": {"O130": 1.755, "O199": 1.79, "O151": 1.871, "O214": 1.946}, "bond_angles_degrees": [84.1, 88.2, 101.0, 105.1, 106.0, 152.9], "iao_charge": 1.2, "iao_charge_in_the_clean_stack": 1.31}, {"atom": "Al136", "bonds_angstrom": {"O123": 1.798, "O199": 1.802, "O174": 1.994, "O186": 2.013, "O250": 2.035}, "iao_charge": 1.2, "iao_charge_in_the_clean_stack": 1.29}], "distances_across_the_defect_angstrom": {"Al165–Al136": 2.64, "Al205–Al257": 2.95, "Al257–Al136": 2.97, "Al165–Al257": 3.02, "Al165–Al205": 3.21, "Al205–Al136": 3.22}, "largest_move_of_a_host_atom_angstrom": {"within 5 Å": 0.29, "beyond": 0.06}, "localised_orbitals": [{"eV": -0.51, "spin": "both", "filling": 1.0, "share_on_the_near_atoms": 0.81, "largest_shares": {"Al165": 0.27, "Al205": 0.12, "Al257": 0.07, "Al136": 0.06}}], "included_correction_for_periodic_images_eV": 0.0, "near_atoms_angstrom": {"Al165": [1.22, -0.32, -0.83], "Al205": [-1.76, -0.57, 0.36], "Al136": [1.07, 0.05, 1.78], "Al257": [-0.39, 2.04, 0.13], "O130": [-1.98, 1.36, 0.43], "O199": [0.55, 1.77, 1.62], "O186": [-0.77, -0.59, 2.29], "O174": [2.51, 0.08, 0.4], "O138": [1.19, 0.69, -2.27], "O187": [-1.48, -2.36, 0.7], "O250": [1.29, -1.97, 1.69], "O129": [-2.58, -0.93, -1.18], "O239": [1.74, -2.02, -1.36], "Al230": [-0.37, -2.48, 2.07], "O214": [-0.62, 2.73, -1.68], "O236": [-0.39, -1.28, -3.03], "O153": [1.61, 3.05, -0.75], "O225": [-3.35, -0.57, 1.41], "O123": [2.07, 0.23, 3.26], "O151": [3.8, 0.75]}}, "change of HSE06's formation energy in a cell of twice the area, eV": 0.0, "higher_forms_without_the_electronic_search": {"HSE06": [{"eV_higher": 0.17, "net_spin_moment_mu_B": 0, "new_bonds_angstrom": {"Ga3–O122": 1.88, "O119–Al136": 1.84}, "broken_bonds_angstrom": {"Ga3–O119": 3.52, "Al136–O174": 3.44, "Al136–O250": 3.45, "O186–Al205": 2.63}}], "r²SCAN": [{"eV_higher": 0.18, "net_spin_moment_mu_B": 0, "new_bonds_angstrom": {"Ga3–O122": 1.88, "O119–Al136": 1.83}, "broken_bonds_angstrom": {"Ga3–O119": 3.52, "Al136–O174": 3.44, "Al136–O250": 3.46, "O186–Al205": 2.64, "Al230–O232": 2.38}}]}}], "to_add_to_HSE06's_formation_energies_eV": {"with O from amorphous Al₂O₃ that is in equilibrium with the element Al": -5.0}, "agreement_of_the_functionals": {"formation_energies_of_one_sign": "3 of 3"}, "run_times": ["r²SCAN relaxation in our DFT code, 12 runs (256 to 257 atoms): 99 to 1,282 s each on 16 vCPUs (AMD EPYC, Intel Xeon, Intel Xeon 6975P-C).", "search of the defect's forms with the learned potential PET-MAD, 2 runs (256 atoms): 371 to 473 s each on 16 vCPUs (AMD EPYC).", "r²SCAN single point with a search for lower states in our DFT code, 5 runs (256 to 257 atoms): 109 to 317 s each on 32 vCPUs (AMD EPYC, Intel Xeon).", "r²SCAN rough single points on the proposed forms in our DFT code, 3 runs (256 atoms): 122 to 205 s each on 16 vCPUs (AMD EPYC).", "relaxations with a learned potential, and not DFT, 6 runs (256 atoms): 9 to 17 s each on one shared H100.", "HSE06 relaxation in our DFT code, 2 runs (257 to 514 atoms): 25 to 57 s each on one H200.", "HSE06 single point with a search for lower states in our DFT code (257 atoms): 46 s on one H200.", "HSE06 relaxation in our DFT code, 4 runs (256 atoms): 246 to 527 s each on 32 vCPUs (AMD EPYC, Intel Xeon).", "HSE06 single point with a search for lower states in our DFT code, 3 runs (256 atoms): 1,030 to 1,289 s each on 32 vCPUs (AMD EPYC).", "HISS single point with a search for lower states in our DFT code, 3 runs (256 atoms): 62 to 65 s each on one H100.", "HISS single point with a search for lower states in our DFT code (257 atoms): 120 s on one H200.", "TASK single point with a search for lower states in our DFT code, 3 runs (256 atoms): 15 to 18 s each on one H100.", "TASK single point with a search for lower states in our DFT code (257 atoms): 106 s on 32 vCPUs (AMD EPYC).", "HSE06 single point with a search for lower states in our DFT code (256 atoms): 136 s on one H100.", "r²SCAN relaxation in our DFT code (257 atoms): 16 s on one H100.", "HSE06 relaxation in our DFT code, 3 runs (513 atoms): 55 to 124 s each on one H100."]}